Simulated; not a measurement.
{"formula": "V2RuRh", "space_group": "C2/m", "property": "relaxed structure and formation energy", "method": {"name": "r²SCAN", "program": "dft", "known_error": "On magnetic metals in our tests, it missed measured formation enthalpies by 0.08 eV per atom and volumes by 2% on average. Its competing phases and elements may have used any of our builds. Put on one zero, their energies agreed within 0.13 meV per atom in nine of ten, but about one magnetic run in fifty ended in another state."}, "notes": ["A learned potential took the relaxation's first steps, and DFT finished it. No distortion of lower symmetry was looked for, except any that an order of spins or orbitals brings, so the crystal may be unstable against one.", "The hull is built from a list of measured and predicted phases of these elements, in the same method. Most of those were relaxed by a learned potential and then loosely by DFT, which in a few left the potential's cell as it was.", "In our tests the cohesive energies of 22 transition metals missed by 0.4 eV per atom on average, and a compound carries its elements' errors in proportion.", "The states at the Fermi level are averaged over about 0.1 eV.", "The formation energy is relative to bcc V, hcp Ru and fcc Rh.", "Our list of phases has no other structure of this formula, so none was compared.", "r²SCAN can give a metal moments that are too large, or that the real one lacks, and can choose the wrong order."], "structure": {"cell": {"a": 8.77, "b": 5.661, "c": 4.376, "beta": 97.27}, "sites": [["V", "8j", 0.1073, 0.246, 0.2152], ["Ru", "4i", 0.1407, 0, 0.7224], ["Rh", "4i", 0.3598, 0, 0.2842]], "relaxed_in": "r²SCAN", "before_relaxation": {"source": "a calculated one from the Alexandria database", "space_group": "C2/m", "cell": {"a": 8.829, "b": 5.688, "c": 4.41, "beta": 97.22}, "sites": [["V", "8j", 0.1069, 0.246, 0.2138], ["Ru", "4i", 0.1407, 0, 0.7224], ["Rh", "4i", 0.3603, 0, 0.2845]]}}, "values": {"formation_energy_eV_per_atom": -0.381, "energy_above_hull_meV_per_atom": 5, "cohesive_energy_eV_per_atom": 5.65, "band_gap_eV": 0.0, "states_at_fermi_level_per_eV_per_atom": 0.44, "unenhanced_sommerfeld_coefficient_mJ_per_K2_per_mol_of_atoms": 1.05, "density_g_per_cm3": 9.43, "volume_Å3_per_atom": 13.47, "magnetic_order": "antiferromagnetic", "kind_of_order_is_decided_in_this_method": true, "net_moment_μB_per_formula_unit": 0.0, "dimensions_of_bonding": 3, "is_polar": false, "nearest_neighbours_Å": {"V–V": 2.49, "V–Rh": 2.6, "V–Ru": 2.61}, "neighbours": {"V": "6 V (3 at 2.49 to 2.88 and 3 at 3.30 to 3.32 Å), 4 Rh at 2.60 to 2.66 Å and 4 Ru (2 at 2.61, 1 at 2.62 and 1 at 2.63 Å)", "Ru": "8 V (4 at 2.61, 2 at 2.62 and 2 at 2.63 Å), 4 Rh (2 at 2.83, 1 at 2.88 and 1 at 2.92 Å) and 1 Ru at 2.94 Å", "Rh": "8 V at 2.60 to 2.66 Å, 4 Ru (2 at 2.83, 1 at 2.88 and 1 at 2.92 Å) and 1 Rh at 2.90 Å"}, "lowest_mixture_of_other_formulas": [{"formula": "V5Ru3", "space_group": "Cmmm", "share_of_atoms": 0.667, "formation_energy_eV_per_atom": -0.367, "structure_is_from": "Alexandria"}, {"formula": "VRh3", "space_group": "P6_3/mmc", "share_of_atoms": 0.333, "formation_energy_eV_per_atom": -0.424, "structure_is_from": "the Materials Project"}], "energy_above_that_mixture_meV_per_atom": 5}, "notes_on_the_results": {"notes": ["The VRh₃ in the mixture lies 9 meV per atom below a measured form, which is in space group Pm-3m (COD 1523066)."]}, "run_times": {"relaxation_and_ground_state": ["The learned potential PET-OMat, first guess at the structure, which DFT may not use (8 atoms): 9 s on 4 vCPUs (AMD EPYC).", "r²SCAN single point, 2 runs (8 atoms): 14 s (432 k-points, light settings) and 15 s (90 k-points, spin-polarised) on 4 vCPUs (Intel Xeon).", "r²SCAN single point, 16 runs (spin-polarised): from 10 s (8 atoms, 432 k-points, light settings) to 42 s (8 atoms, 1,000 k-points) on 16 vCPUs, summing to 5.2 min.", "r²SCAN relaxation, 3 runs (spin-polarised): from 20 s (8 atoms, 392 k-points, 6 steps) to 49 s (16 atoms, 500 k-points, 4 steps) on 16 vCPUs (AMD EPYC), summing to 98 s.", "r²SCAN single point, 8 runs (spin-polarised, light settings): from 32 s (16 atoms, 242 k-points) to 2.5 min (16 atoms, 240 k-points) on 16 vCPUs, summing to 8.4 min.", "r²SCAN single point with band energies (16 atoms, 500 k-points, bands at 300 k-points, spin-polarised): 59 s on 16 vCPUs (AMD EPYC).", "Together these used 4.4 vCPU-hours."]}}